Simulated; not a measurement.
{"formula": "K3SmAs2S8", "space_group": "C2/c", "property": "relaxed structure and ground state", "method": {"name": "rev-vdW-DF2", "program": "VASP 6.6.1", "in_general": "The crystal is relaxed with density functional theory in VASP, a plane-wave PAW code, using rev-vdW-DF2, a nonlocal van der Waals functional, with spin. DFT starts from a learned potential's guess (PET-MAD or PET-OMat) where that lies near the starting structure, and from the starting structure too where the guess goes far. A few collinear magnetic orders are tried wherever a moment survives, and the relaxation keeps the starting symmetry unless such an order lowers it. All this is at 0 K, for perfectly ordered crystals, without zero-point energy, spin–orbit coupling or a Hubbard U. VASP gives the energies, forces and stresses, and our own optimiser moves the atoms and the cell, with the stress corrected for the finite cutoff.", "caveats": ["Sm's empty 4f level may really lie below the conduction band, and narrow the gap.", "Holding 4f in the core can leave false steps in formation energy against La and Lu, which keep it in the valence. We haven't measured them in rev-vdW-DF2. A frozen 4f shell overstates the lanthanides' contraction. In our r²SCAN tests against measured cells, insulators' volumes were typically 2% too large with Pr or Nd and 1 to 2% too small with Dy to Tm, against 0.5% too large with Y, La or Lu.", "Our PAW files hold the 4f electrons of Sm in the core, as those of a trivalent ion, so its 4f moments and levels are left out unless a method treats that shell by name."]}, "notes": ["Sm is calculated as trivalent, with its 4f electrons held in the core, so their moment and levels are left out."], "structure": {"cell": {"a": 10.371, "b": 18.668, "c": 8.782, "beta": 116.56}, "sites": [["K", "4a", 0, 0, 0], ["K", "4e", 0, 0.2376, 0.25], ["K", "4e", 0, 0.4958, 0.25], ["Sm", "4e", 0, 0.7433, 0.25], ["As", "8f", 0.219, 0.3785, 0.104], ["S", "8f", 0.0143, 0.3577, 0.5186], ["S", "8f", 0.1825, 0.176, 0.648], ["S", "8f", 0.201, 0.1724, 0.064], ["S", "8f", 0.2456, 0.0078, 0.8725]], "relaxed_in": "rev-vdW-DF2", "starting_structure": "a measured one from the Crystallography Open Database", "before_relaxation": {"space_group": "C2/c", "cell": {"a": 10.374, "b": 18.823, "c": 8.848, "beta": 117.01}, "sites": [["K", "4a", 0, 0, 0], ["K", "4e", 0, 0.2362, 0.25], ["K", "4e", 0, 0.495, 0.25], ["Sm", "4e", 0, 0.743, 0.25], ["As", "8f", 0.218, 0.3769, 0.104], ["S", "8f", 0.0129, 0.3562, 0.5177], ["S", "8f", 0.1835, 0.1768, 0.6524], ["S", "8f", 0.2008, 0.1718, 0.0593], ["S", "8f", 0.2461, 0.0115, 0.8716]]}}, "values": {"volume_Å3_per_atom": 27.16, "density_g_per_cm3": 2.94, "formation_energy_eV_per_atom": -0.964, "band_gap_eV": 1.49, "least_direct_gap_eV": 1.63, "magnetic_order_without_4f_moments": "none"}, "measured": ["Measured at 220 K: a = 10.374 Å, b = 18.823 Å, c = 8.848 Å and β = 117.01° (Wu et al., Inorganic Chemistry, 2006; COD 4332844). The relaxed volume is 1.2% smaller. In the measured cell, the relaxed fractional coordinates put every atom within 0.08 Å of its measured place."], "notes_on_the_results": {"notes": ["Relaxed K₃SmAs₂S₈: space group C2/c, 28 atoms in the primitive cell, 27.16 Å³ per atom, 2.94 g/cm³", "Neighbours: K1 has 8 S (4 at 3.12 to 3.21 and 4 at 3.72 to 3.74 Å). K2 and K3 have 8 S at 3.19 to 3.45 Å. Sm has 8 S at 2.82 to 3.08 Å. As has 4 S (1 at 2.15, 2 at 2.20 and 1 at 2.21 Å) [AsS₄ tetrahedron, angles 105 to 113°]. S1 and S2 have 1 As at 2.20 Å, 1 Sm at 2.82 to 2.86 Å and 3 K at 3.21 to 3.72 Å. S3 has 1 As at 2.21 Å, 2 Sm at 3.05 and 3.08 Å and 2 K at 3.40 and 3.74 Å. S4 has 1 As at 2.15 Å and 4 K at 3.12 to 3.26 Å. The shortest K–As distance is 3.74 Å.", "DFT ends in this structure both from the starting structure and from a learned potential's guess.", "Formation energy: −0.964 eV per atom, from bcc K (space group Im-3m), rhombohedral Sm (space group R-3m), grey As (space group R-3m) and orthorhombic S₈ (space group Fddd).", "Holding 4f in the core can leave false steps in formation energy against La and Lu, which keep it in the valence. We haven't measured them in rev-vdW-DF2. A frozen 4f shell overstates the lanthanides' contraction. In our r²SCAN tests against measured cells, insulators' volumes were typically 2% too large with Pr or Nd and 1 to 2% too small with Dy to Tm, against 0.5% too large with Y, La or Lu. Sm's empty 4f level may really lie below the conduction band, and narrow the gap.", "Magnetism: no moments survive from a start with parallel spins. Sm's 4f moment is left out, since its 4f electrons are held in the core.", "Band gap (rev-vdW-DF2): 1.49 eV, indirect, from the zone-boundary point k = (0, 1, 0) to Γ. The least direct gap is 1.63 eV, at the zone-boundary point k = (0, 1, 0). Here k is in the reciprocal axes of the conventional cell."]}, "run_times": {"this_calculation": ["The learned potential PET-OMat, first guess at the structure, which DFT may not use (28 atoms): 13 s on 4 vCPUs (AMD EPYC).", "VASP, rev-vdW-DF2 single point, 3 runs (28 atoms): from 97 s (6 k-points, spin-polarised, light settings) to 2.7 min (36 k-points) on 32 vCPUs (Intel Xeon), summing to 6.0 min.", "The learned potential PET-OMat, finite-difference Hessian to precondition DFT's relaxation, 2 runs (28 atoms): 11 to 15 s each on 4 vCPUs (AMD EPYC).", "VASP, rev-vdW-DF2 relaxation, 2 runs (28 atoms): 3.5 min (4 k-points, 4 steps) and 5.7 min (6 k-points, 5 steps) on 32 vCPUs (Intel Xeon).", "VASP, rev-vdW-DF2 single point with band energies (28 atoms, 16 k-points, bands at 55 k-points): 6.0 min on 32 vCPUs (AMD EPYC).", "Together these used 11 vCPU-hours."]}}